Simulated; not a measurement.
{"formula": "C8H8ClNO2", "space_group": "P2_1", "property": "spin–orbit splittings at the band edges", "method": {"name": "r²SCAN with spin–orbit coupling", "program": "dft", "known_error": "In our tests on 11 semiconductors with no atom heavier than tellurium, r²SCAN's split-off energies were typically 5% under the measured ones (in Carrier and Wei, arXiv:cond-mat/0403409), while its gaps are usually too narrow, and its spin splittings have had only one test against measurement (Sakano et al., arXiv:1205.3005)."}, "notes": ["The bands, and so the gap, were made self-consistent with spin–orbit coupling, with no atom moved.", "Coordinates of k are in the reciprocal axes of the conventional cell.", "The remaining notes are on the crystal's structure and ground state.", "In a crystal of molecules, the gap in r²SCAN+rVV10 was typically 35 to 45% narrower than by G₀W₀ in our tests."], "values": {"r²SCAN_gap_without_the_coupling_eV": 2.65, "r²SCAN_gap_with_the_coupling_eV": 2.65, "valence_top_at": "near k = (0.36, 0, −0.17)", "conduction_bottom_at": "near k = (0, 0.33, 0)", "valence_spin_splitting_meV": 0, "conduction_spin_splitting_meV": 0}, "structure": {"cell": {"a": 3.75, "b": 9.001, "c": 11.632, "beta": 96.7}, "sites": [["C", "2a", 0.006, 0, 0.2068], ["C", "2a", 0.0466, 0.9204, 0.3105], ["C", "2a", 0.1046, 0.9363, 0.1078], ["C", "2a", 0.1748, 0.7772, 0.3135], ["C", "2a", 0.2483, 0.7917, 0.1078], ["C", "2a", 0.2761, 0.7103, 0.2131], ["C", "2a", 0.4131, 0.5582, 0.2184], ["C", "2a", 0.4842, 0.8413, 0.6696], ["H", "2a", 0.0658, 0.997, 0.027], ["H", "2a", 0.1061, 0.611, 0.7964], ["H", "2a", 0.2014, 0.7151, 0.3936], ["H", "2a", 0.1946, 0.8404, 0.6711], ["H", "2a", 0.383, 0.8105, 0.945], ["H", "2a", 0.3868, 0.2722, 0.2605], ["H", "2a", 0.4908, 0.6424, 0.0128], ["H", "2a", 0.4487, 0.3022, 0.4136], ["O", "2a", 0.3827, 0.4908, 0.3195], ["O", "2a", 0.4567, -0.0054, 0.8603], ["N", "2a", 0.3398, 0.7354, 0.0067], ["Cl", "2a", 0.0705, 0.5027, 0.5639]], "relaxed_in": "r²SCAN+rVV10", "starting_structure": "a measured one from the Crystallography Open Database"}, "ground_state": {"method": "r²SCAN+rVV10", "program": "dft", "energy_above_hull_meV_per_atom": 255, "magnetic_order": "none"}, "notes_on_the_results": {"notes": ["Without the coupling, neither edge is a threefold level that lies clear of the other bands, so no split-off energy is given.", "Spins at the valence edge: the band's two branches lie within 1 meV of each other. The edge is a valley away from the k-points at which time reversal makes them meet, so it has no linear coefficient.", "Spins at the conduction edge: the band's two branches lie within 1 meV of each other. The edge lies 0.116 Å⁻¹ from the zone-boundary point k = (0, 0.5, 0), where time reversal makes them meet, and 11 meV lower than the band there. That is more than the splitting, so the edge has been moved by something else, and no linear coefficient describes it.", "The remaining notes are on the crystal's structure and ground state.", "Its volume ends 9% smaller than in the measured structure from which it began. The calculation leaves out thermal and zero-point expansion."]}, "run_times": {"this_property": ["r²SCAN single point (40 atoms, 24 k-points): 14 s on 4 vCPUs (AMD EPYC).", "r²SCAN single point (40 atoms, 120 k-points): 12 s on 16 vCPUs (AMD EPYC).", "r²SCAN single point with band energies, 2 runs (40 atoms, 24 k-points): 10 s (bands at 25 k-points) and 21 s (bands at 88 k-points) on 16 vCPUs.", "r²SCAN+SOC single point with band energies (40 atoms, 24 k-points, with a search for the band edges over many further k-points): 1.9 min on 16 vCPUs (AMD EPYC).", "Together these used 43 vCPU-minutes."]}}